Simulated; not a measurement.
{"material": "amorphous Ta₅₆Si₃₄Hf₁₀ oxide", "family": "amorphous high-κ oxides", "design": {"base": "Ta", "second": "Si", "second_percent": 34, "third": "Hf", "third_percent": 10, "fourth": null, "fourth_percent": 0, "nitrogen": 0}, "nominal_atomic_percent": {"Hf": 3.05, "O": 69.51, "Si": 10.37, "Ta": 17.07}, "method": "One cell of this glass, which learned potentials quenched from the melt and DFT then relaxed. One cell's values scatter about the glass's. Springs kept the hot anions from pairing. So fast a quench leaves more disorder than a real glass has, and the composition may really crystallise or unmix. VASP then calculated the cells in r²SCAN+rVV10 at one k-point, without spin. A cell counts as relaxed if no force is over 0.15 eV/Å. A learned potential proposes how the ions follow a strain or a field, and directions in which it slides are pinned. That can leave one cell's modulus a fifth too high. The moduli are Voigt's averages, an upper bound. Neighbours are counted within 1.32 times the cation's usual distance to its three nearest anions, and their means are over the cations. The mean bond length averages each kind of bond's median. The formation energy is from the elements' crystals and molecules, whose runs had their own cutoff and k-meshes, with no correction. The electrons' responses are plain r²SCAN's. The spectrum is of independent electrons on a finer mesh, with the empty bands raised by HSE06's shift. Tauc's line is fitted where α is 30,000 to 200,000 per cm, and no gap is given where it ends well below the cells' lowest transitions. The index is at 633 nm, from ε∞ in a finite field, with that spectrum's dispersion.", "check_against_measurements": {"summary": "Against measurements on dense films and bulk glasses of oxides and oxynitrides, this method's mean error, and its root-mean-square error in a change, were: density 1% low and 5% (45 cases); Young's modulus 18% low and 21% (29 cases); index 1% high and 3% (34 cases); dielectric constant κ 3% low and 37% (76 cases); Tauc gap 13% low and 23% (31 cases, and 1 with no value). Over amorphous materials of all sorts, they were 1% high and 2% for 50 bond lengths, and 1% high and 13% for 53 coordination numbers. No formation energy or thermal conductivity was compared.", "properties": {"density": {"bar": "met", "least_change_taken_as_resolved": "12%"}, "Young's modulus": {"bar": "missed, with an error in a change of 21% (23% among films), against a bar of 11% and 64% for predicting no change", "least_change_taken_as_resolved": "26%"}, "refractive index": {"bar": "missed, with an error in a change of 4.1% among films, against a bar of 3.5% and 19% for predicting no change", "least_change_taken_as_resolved": "7%"}, "dielectric constant κ": {"bar": "missed, with an error in a change of 37% (45% among films), against a bar of 15% and 90% for predicting no change", "least_change_taken_as_resolved": "57%"}, "Tauc gap": {"bar": "missed, with an error in a change of 23%, against a bar of 9% and 39% for predicting no change", "least_change_taken_as_resolved": "26%"}, "mean bond length": {"bar": "missed, with an error in a change of 2.7% among films, against a bar of 2% and 22% for predicting no change", "least_change_taken_as_resolved": "4%"}, "mean coordination number": {"bar": "missed, with an error in a change of 13% (15% among films), against a bar of 10% and 69% for predicting no change", "least_change_taken_as_resolved": "17%"}}}, "atoms_in_the_cell": {"Hf": 3, "O": 71, "Si": 10, "Ta": 18}, "density_g_per_cm3": 5.481, "youngs_modulus_gpa": 61.882, "mean_coordination": 4.903, "mean_bond_length_angstrom": 1.854, "formation_energy_ev_per_atom": -3.024, "bulk_modulus_gpa": 35.443, "shear_modulus_gpa": 25.592, "failures": [], "structure_from_the_learned_potential": {"cubic_cell_side_angstrom": 11.704, "positions_angstrom": {"Hf": [[11.119, 10.417, 1.908], [2.386, 8.716, 6.052], [10.644, 1.204, 9.968]], "O": [[10.127, 8.22, 10.111], [0.368, 9.353, 6.85], [8.264, 1.737, 5.912], [3.292, 5.233, 8.533], [8.953, 7.845, 5.015], [11.201, 11.424, 3.818], [7.124, 2.834, 11.28], [8.84, 0.363, 10.848], [5.276, 5.645, 6.958], [3.237, 2.606, 10.045], [3.514, 5.464, 1.244], [9.276, 2.118, 8.554], [11.12, 5.479, 3.686], [6.78, 0.036, 1.189], [10.923, 5.851, 0.8], [4.09, 8.69, 4.941], [6.669, 4.072, 3.582], [7.523, 9.78, 9.978], [0.232, 5.077, 6.224], [10.163, 2.336, 3.887], [4.48, 7.609, 8.389], [10.199, 0.675, 1.721], [0.382, 4.376, 8.868], [9.61, 8.435, 7.505], [8.403, 9.758, 3.174], [8.611, 5.017, 11.312], [6.811, 7.729, 3.497], [1.964, 4.519, 10.971], [1.389, 6.811, 2.198], [1.061, 9.165, 9.519], [11.223, 8.689, 2.911], [7.545, 11.675, 8.065], [9.934, 11.063, 6.152], [4.949, 4.195, 10.943], [2.79, 6.821, 6.514], [1.08, 0.266, 1.951], [6.054, 0.257, 10.107], [0.832, 2.874, 4.068], [1.518, 9.902, 4.692], [5.573, 10.01, 2.906], [7.607, 9.565, 6.419], [11.039, 2.677, 6.49], [8.863, 3.676, 2.038], [7.61, 1.341, 3.17], [2.534, 1.997, 0.767], [6.827, 11.416, 4.885], [3.77, 9.433, 10.115], [0.44, 0.811, 11.209], [5.513, 10.049, 8.273], [0.236, 1.295, 8.538], [2.395, 7.572, 11.599], [11.495, 3.174, 1.562], [7.333, 4.126, 7.362], [9.562, 9.902, 0.698], [10.31, 2.949, 10.934], [0.993, 0.659, 6.133], [9.176, 4.073, 5.171], [2.666, 11.125, 11.668], [10.47, 10.708, 9.397], [0.005, 6.835, 8.171], [3.105, 9.695, 7.525], [3.742, 8.043, 1.976], [4.692, 6.215, 3.572], [4.563, 3.336, 1.809], [1.957, 2.829, 7.415], [9.823, 4.876, 7.736], [6.687, 5.66, 9.316], [0.596, 9.625, 0.54], [9.199, 7.179, 2.485], [6.367, 5.571, 0.99], [7.549, 6.883, 7.077]], "Si": [[3.935, 6.344, 7.537], [6.739, 5.61, 7.663], [2.741, 6.897, 1.323], [8.386, 8.092, 3.512], [6.631, 10.807, 9.082], [11.38, 5.286, 7.748], [0.657, 1.909, 7.142], [8.378, 8.155, 6.511], [4.191, 9.186, 8.608], [1.729, 0.63, 0.456]], "Ta": [[8.122, 11.473, 6.289], [0.117, 10.869, 5.479], [11.172, 6.846, 2.417], [2.066, 9.365, 11.066], [10.043, 4.168, 0.582], [8.273, 2.976, 3.713], [8.983, 3.212, 7.126], [11.483, 1.661, 2.61], [3.348, 3.591, 0.115], [9.33, 9.818, 10.587], [5.368, 4.869, 2.431], [6.756, 4.757, 10.981], [11.239, 3.929, 4.836], [11.222, 8.597, 8.481], [2.22, 3.838, 9.077], [4.941, 8.165, 3.427], [7.2, 0.985, 11.377], [7.069, 11.093, 3.045]]}}, "structure_relaxed_by_dft": {"cubic_cell_side_angstrom": 11.643, "positions_angstrom": {"Hf": [[11.076, 10.384, 1.911], [2.324, 8.643, 6.008], [10.581, 1.165, 9.929]], "O": [[10.033, 8.167, 10.079], [0.335, 9.298, 6.807], [8.227, 1.78, 5.806], [3.252, 5.219, 8.515], [8.943, 7.802, 4.973], [11.135, 11.41, 3.797], [7.108, 2.86, 11.219], [8.764, 0.329, 10.776], [5.218, 5.564, 6.893], [3.233, 2.558, 10.024], [3.515, 5.401, 1.267], [9.247, 2.064, 8.5], [11.092, 5.48, 3.672], [6.69, 0.058, 1.167], [10.883, 5.84, 0.779], [4.055, 8.643, 4.945], [6.651, 4.044, 3.599], [7.415, 9.727, 9.904], [0.262, 5.073, 6.232], [10.156, 2.376, 3.852], [4.467, 7.569, 8.277], [10.188, 0.696, 1.691], [0.365, 4.337, 8.871], [9.533, 8.381, 7.486], [8.349, 9.718, 3.157], [8.59, 5.02, 11.203], [6.773, 7.667, 3.489], [1.952, 4.478, 10.955], [1.401, 6.789, 2.206], [1.059, 9.134, 9.487], [11.143, 8.669, 2.959], [7.486, 0.002, 7.999], [9.863, 11.026, 6.112], [4.931, 4.186, 10.873], [2.732, 6.746, 6.448], [1.103, 0.227, 1.967], [5.977, 0.297, 10.029], [0.877, 2.868, 4.057], [1.496, 9.843, 4.639], [5.523, 9.941, 2.876], [7.557, 9.521, 6.34], [10.996, 2.668, 6.473], [8.84, 3.697, 2.046], [7.644, 1.323, 3.118], [2.512, 1.97, 0.812], [6.73, 11.402, 4.838], [3.79, 9.344, 10.061], [0.452, 0.744, 11.165], [5.447, 10.035, 8.164], [0.272, 1.289, 8.525], [2.394, 7.461, 11.501], [11.478, 3.194, 1.54], [7.29, 4.084, 7.333], [9.512, 9.858, 0.706], [10.232, 2.885, 10.901], [1.008, 0.65, 6.105], [9.183, 4.098, 5.167], [2.708, 11.035, 11.634], [10.391, 10.62, 9.329], [0.02, 6.816, 8.18], [3.02, 9.628, 7.489], [3.746, 7.994, 1.935], [4.639, 6.167, 3.587], [4.598, 3.273, 1.801], [1.972, 2.827, 7.376], [9.769, 4.86, 7.725], [6.632, 5.683, 9.248], [0.628, 9.52, 0.582], [9.141, 7.148, 2.422], [6.349, 5.576, 1.01], [7.476, 6.838, 6.979]], "Si": [[3.889, 6.287, 7.468], [6.683, 5.573, 7.601], [2.741, 6.84, 1.312], [8.346, 8.047, 3.48], [6.55, 10.782, 9.008], [11.326, 5.275, 7.75], [0.678, 1.894, 7.117], [8.332, 8.106, 6.455], [4.156, 9.136, 8.528], [1.75, 0.586, 0.47]], "Ta": [[8.043, 11.423, 6.222], [0.102, 10.813, 5.447], [11.118, 6.84, 2.394], [2.092, 9.282, 11.023], [9.994, 4.156, 0.585], [8.246, 2.956, 3.745], [8.957, 3.197, 7.091], [11.483, 1.682, 2.6], [3.36, 3.55, 0.146], [9.221, 9.768, 10.543], [5.35, 4.842, 2.438], [6.734, 4.781, 10.92], [11.218, 3.942, 4.829], [11.14, 8.582, 8.472], [2.204, 3.805, 9.065], [4.907, 8.12, 3.425], [7.134, 1.011, 11.304], [7.009, 11.045, 3.005]]}}, "run_times": ["melt and quench on the learned potential PET-MAD-S 1.6 (with VASP's single points, to correct its pressure), 6 runs (98 to 102 atoms): 7,074 to 8,466 s each on 4 vCPUs (AMD EPYC).", "r²SCAN+rVV10 relaxation in VASP, 6 runs (98 to 102 atoms): 439 to 2,203 s each on 16 vCPUs (AMD EPYC).", "r²SCAN response to a field in VASP, 4 runs (98 to 102 atoms): 2,095 to 3,814 s each on 16 vCPUs (AMD EPYC).", "r²SCAN+rVV10 force constants in VASP, 4 runs (98 to 102 atoms): 851 to 990 s each on 16 vCPUs (AMD EPYC).", "r²SCAN+rVV10 elastic constants in VASP, with no result: 1,662 s on 16 vCPUs (AMD EPYC).", "HSE06 levels in VASP, 4 runs (98 to 102 atoms): 224 to 435 s each on 16 vCPUs (AMD EPYC).", "r²SCAN optical spectrum in VASP, 4 runs (98 to 102 atoms): 825 to 1,119 s each on 16 vCPUs (AMD EPYC).", "r²SCAN+rVV10 elastic constants in VASP, 5 runs (98 to 102 atoms): 1,368 to 1,551 s each on 16 vCPUs (AMD EPYC)."]}